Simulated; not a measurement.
{"formula": "Nb12Au3Al", "space_group": "Pmmm", "property": "relaxed structure and formation energy", "method": {"name": "r²SCAN", "program": "our DFT code", "known_error": "On alloys and other crystals with few anions or none in our tests, it missed measured formation enthalpies by 0.05 eV per atom and volumes by 1.5% on average. Its competing phases and elements may have used any of our builds. Put on one zero, their energies agreed within 0.13 meV per atom in nine of ten, but about one magnetic run in fifty ended in another state."}, "notes": ["A learned potential took the relaxation's first steps, and DFT finished it. No distortion of lower symmetry was looked for, except any that an order of spins or orbitals brings, so the crystal may be unstable against one.", "The values with spin–orbit coupling rest on a further run, with no atom moved. All the others leave it out. In our tests on six compounds, our DFT code and VASP differed by 0.01 eV per atom on average in the coupling's effect on the formation energy.", "The hull is built from a list of measured and predicted phases of these elements, in the same method. Most of those were relaxed by a learned potential and then loosely by DFT, which in a few left the potential's cell as it was.", "In our tests the cohesive energies of 22 transition metals missed by 0.4 eV per atom on average, and a compound carries its elements' errors in proportion.", "The states at the Fermi level are averaged over about 0.1 eV.", "A label such as Nb1 counts that element's sites, in the structure's order.", "The formation energy is relative to bcc Nb, fcc Au and fcc Al.", "Our list of phases has no other structure of this formula, so none was compared."], "structure": {"cell": {"a": 5.203, "b": 5.217, "c": 10.421}, "sites": [["Nb", "2i", 0.2479, 0, 0], ["Nb", "2j", 0.2536, 0, 0.5], ["Nb", "2r", 0, 0.5, 0.1218], ["Nb", "2r", 0, 0.5, 0.3707], ["Nb", "4v", 0.5, 0.2506, 0.2561], ["Au", "1f", 0.5, 0.5, 0], ["Au", "2q", 0, 0, 0.2481], ["Al", "1h", 0.5, 0.5, 0.5]], "relaxed_in": "r²SCAN", "before_relaxation": {"source": "a guess, made by putting other elements into another crystal's structure, and relaxing or resizing it with learned potentials", "space_group": "Pmmm", "cell": {"a": 5.216, "b": 5.218, "c": 10.442}, "sites": [["Nb", "2i", 0.2495, 0, 0], ["Nb", "2j", 0.2541, 0, 0.5], ["Nb", "2r", 0, 0.5, 0.1237], ["Nb", "2r", 0, 0.5, 0.375], ["Nb", "4v", 0.5, 0.2511, 0.2523], ["Au", "1f", 0.5, 0.5, 0], ["Au", "2q", 0, 0, 0.2514], ["Al", "1h", 0.5, 0.5, 0.5]]}}, "values": {"formation_energy_eV_per_atom": -0.163, "energy_above_hull_meV_per_atom": 6, "cohesive_energy_eV_per_atom": 5.85, "band_gap_eV": 0.0, "states_at_fermi_level_per_eV_per_atom": 1.39, "unenhanced_sommerfeld_coefficient_mJ_per_K2_per_mol_of_atoms": 3.27, "density_g_per_cm3": 10.17, "volume_Å3_per_atom": 17.68, "magnetic_order": "none", "formation_energy_with_spin_orbit_eV_per_atom": -0.188, "band_gap_with_spin_orbit_eV": 0.0, "states_at_fermi_level_with_spin_orbit_per_eV_per_atom": 1.37, "dimensions_of_bonding": 3, "is_polar": false, "nearest_neighbours_Å": {"Nb–Nb": 2.54, "Nb–Al": 2.86, "Nb–Au": 2.89}, "neighbours": {"Nb1 and Nb3": "10 Nb (2 at 2.54 to 2.62 and 8 at 3.18 to 3.25 Å) and 4 Au at 2.89 to 2.92 Å", "Nb2 and Nb4": "10 Nb (2 at 2.56 to 2.70 and 8 at 3.13 to 3.22 Å), 2 Al at 2.91 to 2.93 Å and 2 Au at 2.91 to 2.94 Å", "Nb5": "10 Nb (2 at 2.60 to 2.62 and 8 at 3.13 to 3.25 Å), 1 Al at 2.86 Å and 3 Au (2 at 2.91 and 1 at 2.97 Å)", "Au1 and Au2": "12 Nb at 2.89 to 2.97 Å [icosahedron]", "Al": "12 Nb (4 at 2.86, 4 at 2.91 and 4 at 2.93 Å) [icosahedron]"}, "lowest_mixture_of_other_formulas": [{"formula": "Nb13Au3", "space_group": "Pmmm", "share_of_atoms": 0.647, "formation_energy_eV_per_atom": -0.11, "structure_is_by_analogy": true}, {"formula": "Nb2Al", "space_group": "P4_2/mnm", "share_of_atoms": 0.188, "formation_energy_eV_per_atom": -0.349, "structure_is_from": "the Materials Project"}, {"formula": "Nb3Au2", "space_group": "I4/mmm", "share_of_atoms": 0.165, "formation_energy_eV_per_atom": -0.193, "structure_is_from": "the Materials Project"}], "energy_above_that_mixture_meV_per_atom": 6}, "notes_on_the_results": {"notes": ["The relaxed crystal is itself among the listed phases, one built by analogy with a form of V₁₂Au₃Al.", "No lower state came from starting with parallel or opposed spins. The first, coarse run had moments, which died in the relaxation."]}, "run_times": {"relaxation_and_ground_state": ["The learned potential PET-MAD, first guess at the structure, which DFT may not use (16 atoms): 13 s on 4 vCPUs (AMD EPYC).", "Our DFT code, r²SCAN single point, 2 runs (16 atoms): 21 s (144 k-points, light settings) and 22 s (36 k-points, spin-polarised) on 4 vCPUs (AMD EPYC).", "Our DFT code, r²SCAN single point, 21 runs (16 atoms): from 9 s to 45 s (both of those: 144 k-points, spin-polarised, light settings) on 16 vCPUs (AMD EPYC), summing to 5.9 min.", "Our DFT code, r²SCAN relaxation, 2 runs (16 atoms, 144 k-points, spin-polarised, 7 steps): 35 to 43 s each on 16 vCPUs (AMD EPYC).", "Our DFT code, r²SCAN single point with band energies (16 atoms, 180 k-points, bands at 170 k-points): 17 s on 16 vCPUs (AMD EPYC).", "Our DFT code, r²SCAN single point with density of states (16 atoms, 64 k-points, 512-point k-mesh for the density of states): 13 s on 16 vCPUs (AMD EPYC).", "Our DFT code, r²SCAN+SOC single point with density of states (16 atoms, 64 k-points, 512-point k-mesh for the density of states): 39 s on 16 vCPUs (AMD EPYC).", "Together these used 2.3 vCPU-hours."]}}